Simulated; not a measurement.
{"formula": "C12H6MnN2O4", "space_group": "C2/c", "property": "magnetic ground state among collinear orders", "method": {"name": "r²SCAN+rVV10", "program": "dft", "known_error": "On insulators without a U in our tests, it told rightly whether a magnet has a net moment or is an antiferromagnet in 124 of 135, missed measured ordered moments by 0.4 μB on average, and gave an order to 9 of 22 that really have none. Its competing phases and elements may have used one too. Put on one zero, their energies agreed within 0.13 meV per atom in nine of ten, but about one magnetic run in fifty ended in another state."}, "notes": ["The moments are spins alone, and a site's is that within a sphere whose radius is about 0.4 of its atom's shortest bond.", "Without a U, the gap in r²SCAN+rVV10 of a compound with moments on an open d shell can be several times too narrow."], "caution": "Some of these results are doubtful; see the notes after them.", "values": {"magnetic_order": "antiferromagnetic", "kind_of_order_is_decided_in_this_method": true, "net_moment_μB_per_formula_unit": 0.0, "site_moments_μB": {"Mn": [4.15, -4.15]}, "list_of_orders": [{"order": "the ground state's order (spins opposed in all of the Mn–Mn pairs at 4.58 Å and all at 7.72 Å)", "energy_meV_per_magnetic_atom": -4.7}, {"order": "spins opposed in all of the Mn–Mn pairs at 4.58 Å and half at 7.72 Å", "energy_meV_per_magnetic_atom": -4.6}, {"order": "spins opposed in all of the Mn–Mn pairs at 4.58 Å and none at 7.72 Å", "energy_meV_per_magnetic_atom": -4.6}, {"order": "spins opposed in half of the Mn–Mn pairs at 4.58 Å and all at 7.72 Å", "energy_meV_per_magnetic_atom": -3.0}, {"order": "parallel spins", "energy_meV_per_magnetic_atom": 0}]}, "structure": {"cell": {"a": 12.084, "b": 14.621, "c": 8.944, "beta": 132.87}, "sites": [["Mn", "4e", 0, 0.034, 0.25], ["C", "8f", 0.0604, 0.244, 0.249], ["C", "8f", 0.133, 0.3247, 0.2762], ["C", "8f", 0.1787, 0.0886, 0.7007], ["C", "8f", 0.2022, 0.1626, 0.209], ["C", "8f", 0.2274, 0.2587, 0.7782], ["C", "8f", 0.2405, 0.324, 0.2621], ["O", "8f", 0.1413, 0.0748, 0.7994], ["O", "8f", 0.1569, 0.0347, 0.5727], ["N", "8f", 0.0988, 0.163, 0.2233], ["H", "8f", 0.1104, 0.3882, 0.3131], ["H", "8f", 0.1462, 0.2621, 0.794], ["H", "8f", 0.2261, 0.0964, 0.1823]], "relaxed_in": "r²SCAN+rVV10", "starting_structure": "a measured one from the Crystallography Open Database"}, "ground_state": {"method": "r²SCAN+rVV10", "program": "dft", "energy_above_hull_meV_per_atom": 219}, "notes_on_the_results": {"notes": ["By their coarse meshes of k-points, the list's energies can be several meV off.", "Spins are opposed in all of the Mn–Mn pairs at 4.58 Å. The spins form alternating (1 1 −1) layers, 3.3 to 4.3 Å apart.", "This is the lowest state found from nine collinear starts. The list's distances and energies, per Mn, are from rougher runs with fewer k-points, on the structure relaxed from parallel spins. With the full k-points, and relaxed only where that promised a gain, this state lies 4.7 meV per Mn below parallel spins. Relaxing this order promised next to no gain, so its structure is the one to which the parallel start relaxed. The list leaves out further states, from −3.0 up."]}}